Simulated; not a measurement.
{"formula": "Hf4GeSiC2", "space_group": "P-6m2", "property": "Bader charges", "method": {"name": "r²SCAN, with Bader's analysis of the density", "program": "our DFT code", "known_error": "In our tests on over 100 crystals, our DFT code's and VASP's mean charges of an element differed by 0.01 e in the median, and by about 0.3 e at most, in perchlorates, where our DFT code's match a calculation with all the electrons."}, "notes": ["A Bader charge is not an oxidation state: in a salt it's usually smaller, and in an alloy it also counts how the atoms share the space.", "Our own script averages the atoms' charges, and gives any maximum of the density on a bond between two like atoms of a non-metal or metalloid to those atoms.", "Electrons between the atoms, as in an electride, count as an atom's unless the density has a maximum there.", "The values leave out spin–orbit coupling."], "structure": {"cell": {"a": 3.282, "c": 13.407}, "sites": [["Hf", "2g", 0, 0, 0.3465], ["Hf", "2h", "1/3", "2/3", 0.1582], ["Ge", "1a", 0, 0, 0], ["Si", "1d", "1/3", "2/3", 0.5], ["C", "2i", "2/3", "1/3", 0.2511]], "relaxed_in": "r²SCAN", "starting_structure": "a calculated one from the Open Quantum Materials Database"}, "values": {"mean_charges_e": {"Hf": 1.71, "Ge": -1.18, "Si": -1.23, "C": -2.22}, "mean_basin_volumes_Å3": {"Hf": 13.0, "Ge": 23.1, "Si": 22.4, "C": 13.8}}, "ground_state": {"method": "r²SCAN", "program": "our DFT code", "energy_above_hull_meV_per_atom": 86, "magnetic_order": "none"}, "run_times": {"this_property": ["Our DFT code, r²SCAN single point with Bader charges (8 atoms, 900 k-points): 49 s on 4 vCPUs (AMD EPYC)."]}}